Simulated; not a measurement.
{"formula": "Ti5Pd4Pt", "space_group": "P4/mmm", "property": "a calculation that gave no result", "of": {"calculation": "magnetocrystalline anisotropy", "settings": {"functional": "r2SCAN", "self-consistent": false}}, "method": {"name": "magnetocrystalline anisotropy, for the crystal as relaxed in r²SCAN", "program": "dft"}, "notes": ["The remaining notes are on the crystal's structure and ground state.", "r²SCAN can give a metal moments that are too large, or that the real one lacks, and can choose the wrong order."], "caution": "The crystal's structure or ground state is in some doubt; see the notes after the results.", "structure": {"cell": {"a": 2.828, "c": 19.285}, "sites": [["Ti", "1a", 0, 0, 0], ["Ti", "2g", 0, 0, 0.1998], ["Ti", "2g", 0, 0, 0.4006], ["Pd", "2h", 0.5, 0.5, 0.1002], ["Pd", "2h", 0.5, 0.5, 0.2995], ["Pt", "1d", 0.5, 0.5, 0.5]], "relaxed_in": "r²SCAN", "starting_structure": "a calculated one from the Alexandria database"}, "ground_state": {"method": "r²SCAN", "program": "dft", "energy_above_hull_meV_per_atom": 32, "magnetic_order": "antiferromagnetic", "kind_of_order_is_decided_in_this_method": false}, "notes_on_the_results": {"notes": ["The anisotropy is not settled, since the spins' response to spin–orbit coupling could not be solved.", "The remaining notes are on the crystal's structure and ground state.", "The magnetic order is undecided, since the lowest states are too close to rank with confidence."]}, "run_times": {"this_calculation": ["r²SCAN single point with force-theorem magnetic anisotropy, stopped by an error (20 atoms, 169 k-points, spin-polarised): 67 s on 16 vCPUs (AMD EPYC)."]}}